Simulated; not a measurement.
{"formula": "BaZr2F10", "space_group": "C2/c", "property": "point defect", "of": {"defect": "F vacancy", "site": ["F", "8f", 0.1487, 0.2068, 0.0701]}, "method": {"name": "r²SCAN supercell at one k-point, searched from several starting structures in PBEsol, corrected for its size, and set against HSE06's band edges", "program": "VASP 6.6.1, with our DFT code for the band edges and the permittivity, and pydefect 0.10.1 for the correction", "known_error": "Seven anion vacancies' levels were 0.6 eV from measured ones on average; formation energies were 0.5 eV off for Schottky and Frenkel pairs, nearly all in halides, and a like calculation of neutral oxygen vacancies was 0.8 eV off."}, "notes": ["The remaining notes are on the crystal's structure and ground state.", "The gap of a halide in r²SCAN is typically 25 to 35% too narrow, by our tests."], "caution": "Some of these results are doubtful; see the notes after them.", "structure": {"cell": {"a": 6.074, "b": 15.644, "c": 8.779, "beta": 106.65}, "sites": [["Ba", "4e", 0, 0.0699, 0.25], ["Zr", "8f", 0.1874, 0.3447, 0.0972], ["F", "4e", 0, 0.2988, 0.25], ["F", "4e", 0, 0.7987, 0.25], ["F", "8f", 0.1121, 0.3602, 0.5636], ["F", "8f", 0.1487, 0.2068, 0.0701], ["F", "8f", 0.194, 0.0552, 1.0001], ["F", "8f", 0.2412, 0.4328, 0.2663]], "relaxed_in": "r²SCAN", "starting_structure": "a measured one from the Crystallography Open Database"}, "values": {"host_band_gap_eV": 8.29, "stable_charges": [1, 0, -1], "transition_levels": [{"charges": "+1/0", "above_valence_band_eV": 7.29, "below_conduction_band_eV": 1.0}, {"charges": "0/-1", "above_valence_band_eV": 7.68, "below_conduction_band_eV": 0.62}], "formation_energy_with_fermi_level_at_valence_band_top_eV": {"+1": -6.23, "0": 1.06, "-1": 8.74}, "formation_energy_with_fermi_level_in_mid_gap_eV": -2.08, "growth_for_these_energies": {"favours_the_defect": "most", "chemical_potentials_from_elements_at_0_K_eV": {"F": -5.06}, "in_equilibrium_with": ["the phases into which the crystal would decompose, in its place", "elemental Zr", "solid ZrF₄ from the Materials Project"]}, "opposite_growth": {"chemical_potentials_from_elements_at_0_K_eV": {"F": -1.09}, "in_equilibrium_with": ["the phases into which the crystal would decompose, in its place", "F₂ gas at 1000 K and 1 bar"], "adds_to_formation_energy_eV": 3.97}, "unpaired_electrons": {"+1": 0, "0": 1, "-1": 0}, "capture_of_a_carrier": {"charge_before": 0, "captures": "hole", "zero_phonon_line_eV": 7.29, "relaxation_energy_eV": 2.52, "mean_phonon_energy_meV": 41, "huang_rhys_factor": null, "classical_barrier_to_nonradiative_capture_eV": 2.26, "emission_peak_if_radiative_eV": 4.77, "emission_width_at_300_K_eV": 0.93}}, "ground_state": {"method": "r²SCAN", "program": "our DFT code", "energy_above_hull_meV_per_atom": 14, "magnetic_order": "none"}, "notes_on_the_results": {"notes": ["Charges from +1 to −1 were calculated, in a supercell of 78 atoms whose images lie 11.5 Å apart. There, at one mean-value k-point, away from Γ, VASP relaxed nine defect structures with PBEsol, and then, with r²SCAN, the best at each charge that the defect held. A relaxation stops, often at its first step in the second functional, once it is predicted to gain under 4 meV more in the first or 8 meV in the second, and that gain is counted. One that runs out of steps may have up to 50 meV left. The size correction (after Kumagai and Oba) uses a static permittivity of 7.5 to 8.8 by axis. Of three sites it is on the one that is lowest at a charge of +1, by 0.12 and 0.28 eV in PBEsol. Its other charges were started only there, and on another site its levels may differ. Of the six sites that F has, only three were calculated.", "Aligned by the mean electrostatic potential, HSE06's valence-band top lies 1.04 eV below r²SCAN's, and its conduction-band bottom 0.49 eV above r²SCAN's, whose gap is 6.77 eV with the supercell's settings. Unless it is said below, a deep level stays put while those edges move, so its depth changes by that edge's shift.", "At a charge of +1, one F atom nearby moves 1.1 Å, to lie between two empty sites, and then has 1 Zr at 2.00 Å and 1 Ba at 2.66 Å, while 4 other F atoms move 0.6 to 1.1 Å. At a charge of 0, with one unpaired electron and 86% of the atoms' spin on two Zr, one F atom nearby moves 1.0 Å, to lie between two empty sites, and then has 1 Zr at 2.00 Å and 1 Ba at 2.54 Å, while one other F atom moves 0.6 Å towards the site. At a charge of −1, its 2 nearest Zr (at first 2.16 Å away) move about 0.15 Å inwards, and its 3 nearest F (at first 2.39 to 2.49 Å away) move by up to 0.2 Å outwards and 0.3 Å inwards.", "These energies put the crystal 14 meV per atom above its competing phases of other formulas, which is within the functional's error, so it is taken as level with them, which narrows the chemical potentials' range or fixes them.", "At a charge of 0 the defect can capture a hole from the valence-band top, which frees 7.29 eV. The atoms then move, by 11.9 amu^½ Å in mass-weighted distance, and give 2.52 eV to phonons, so the emission peaks at 4.77 eV. Of that relaxation, 0.65 eV is the correction for the cell's size, mostly for the ions' polarisation beyond it. The motion and its forces are only those within the cell. By the forces that set off that motion, the phonons' mean energy is 41 meV, and so the Huang–Rhys factor is 62. That makes the band 0.75 eV wide at half its height in the cold, and 0.93 eV at 300 K. The two states' parabolas cross 2.3 eV up, which is the classical barrier to capture without light. Any error in HSE06's gap passes into these energies. Stiff modes rule the phonons' mean energy, and far softer ones the atoms' motion, so that Huang–Rhys factor can't be trusted. The hole is taken from its band's edge, though by this method it first traps itself in this crystal, by 2.28 eV, which would lower the zero-phonon line by as much. In our tests in GaN, this method's emission peaks were 0.15 to 0.9 eV too low.", "F₂ is taken as no richer than at 1000 K and 1 bar, and all else is at 0 K. With the Fermi level less than 6.23 eV above the valence-band top its energy is below zero, so it would form until it had pushed the Fermi level back.", "By this method, the last electron at a charge of −1 is bound hardly more deeply, if at all, than one that traps itself in the perfect crystal, which gains 1.10 eV with its self-interaction avoided. So it may belong or pass to the host, and that charge may not be stable. Only the nearest neighbours are listed, so longer bonds may be left out. HSE06 often makes so wide a gap too narrow, by a few tenths of an eV or, in the widest, by over 2 eV, so levels may lie further from one edge or both than is given, and one just inside the true gap may be missed. The edges' error also passes into the formation energies of charged states, and of those with a shallow or localised carrier."]}, "run_times": {"this_property": ["Our DFT code, r²SCAN single point (26 atoms, 24 k-points): 19 s on 4 vCPUs (AMD EPYC).", "Our DFT code, HSE06 single point with band energies (26 atoms, 12 k-points, bands at 2 k-points): 95 s on 16 vCPUs (AMD EPYC).", "Our DFT code, r²SCAN single point with band energies (26 atoms, 60 k-points, bands at 4 k-points): 10 s on 16 vCPUs (AMD EPYC).", "Our DFT code, r²SCAN DFPT Γ-point phonons, permittivity and Born charges with their ground state (26 atoms, 24 k-points, further k-points of its own for the field's response): 78 s on 16 vCPUs (AMD EPYC).", "pydefect, finite-size charge corrections, 10 runs: 2 to 3 s each on 4 vCPUs (AMD EPYC), summing to 21 s.", "Its runs, timed or not, include those on the perfect crystal, and any on an element, but not those behind its hull of competing phases."]}}